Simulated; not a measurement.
{"formula": "Pd6AuAs", "space_group": "C2/m", "property": "optical response and colour of a metal", "method": {"name": "r²SCAN", "program": "dft", "known_error": "In our tests on 21 metals, its reflectance near 633 nm missed the measured one by 4 percentage points in the median, but by 19 to 28 in copper, TiN and AuAl₂, and in an earlier test by 38 in VN."}, "notes": ["The spectrum is that of independent particles, without local fields or spin–orbit coupling. The free electrons' damping isn't calculated, but taken as 0.1 eV. The transitions between bands are smeared by 0.1 eV, and their lifetimes, which would smooth peaks and dips, are left out.", "A reflectance is a flat surface's at normal incidence, and the colour is that of its mirror reflection in daylight. They and ε are means over polarisations. The film is free-standing and has that mean ε, and the sunlight is AM1.5G. The sphere is far smaller than the wavelength, and a value for a range is a mean over photon energy.", "The lowest plasmon is taken as the first energy at which ε₁ rises through zero with an ε₂ under 2, or under 5 if that zero is sharp."], "structure": {"cell": {"a": 9.042, "b": 4.267, "c": 6.902, "beta": 112.21}, "sites": [["Pd", "4i", 0.219, 0, 0.3802], ["Pd", "4i", 0.2472, 0, 0.8572], ["Pd", "4i", 0.4828, 0, 0.2745], ["Au", "2a", 0, 0, 0], ["As", "2c", 0, 0, 0.5]], "relaxed_in": "r²SCAN", "starting_structure": "a calculated one from the Alexandria database"}, "values": {"unscreened_plasma_energy_of_free_electrons_eV": 4.63, "least_unscreened_plasma_energy_over_polarisations_eV": 4.29, "polarisation_of_plasmon_and_onset": "in the direction in which the crystal conducts best", "lowest_plasmon_eV": null, "interband_onset_eV": null, "reflectance_percent": {"450 nm": 53, "550 nm": 59, "633 nm": 63, "650 nm": 63}, "permittivity_at_633_nm": {"ε1": -8.4, "ε2": 18}, "interband_ε2": {"0.5 eV": 91, "0.75 eV": 52, "1 eV": 39, "1.25 eV": 32, "1.5 eV": 25, "2 eV": 17, "3 eV": 11, "5 eV": 6.1}, "plasmonic_quality_−ε1/ε2_at_633_nm": 0.48, "colour_CIELAB": {"L*": 81, "a*": 1, "b*": 6, "C*": 6}, "sunlight_absorbed_by_an_opaque_piece_percent": 34, "daylight_through_a_10_nm_film_percent": 27, "width_of_hyperbolic_range_eV": 0.0, "absorption_of_a_small_sphere_in_water_um2_per_um3": {"400 to 700 nm": 20, "700 to 1350 nm": 4.5}, "mean_interband_ε2_from_800_to_2500_nm": 43}, "ground_state": {"method": "r²SCAN", "program": "dft", "energy_above_hull_meV_per_atom": 50, "magnetic_order": "none"}, "notes_on_the_results": {"notes": ["The free electrons' plasma energy is 4.63 eV (4.9 at 31° from c, 4.7 along b and 4.3 at 53° from a). The plasmon is given for light polarised in the direction in which the crystal conducts best. That polarisation's ε₁ first rises through zero at 7.38 eV, but with an ε₂ of 3.6 that is too damped to count as a plasmon. With such a loss a zero counts only if its width is under a fifth of its energy, and this one's width is 7.21 eV. That polarisation has no plasmon up to 24 eV.", "For light polarised in the direction in which the crystal conducts best, the ε₂ of the transitions between bands is already over 1 at 0.3 eV, the lowest energy that is looked at, so no onset is given.", "At 633 nm, depending on the polarisation, the reflectance runs from 61 to 64%, a contrast of 3 points.", "The absorption of a small sphere of it in water has no strong, clear peak between 0.5 and 5 eV, but rises to 74 μm² per μm³ by 5 eV. The sphere's plasmon needs ε₁ near −3.5 and a small ε₂.", "From 7.14 eV to 8 eV, the highest that is looked at, ε₁ is negative for one polarisation and positive for another, and that is the widest of several such stretches. But to count as hyperbolic it has to be larger in size than ε₂ in both, and no such range is 0.05 eV wide. Within that stretch it comes nearest at 7.33 eV, where ε is −0.14 + 3.7i along a and 0.14 + 3.6i perpendicular to the ab plane."]}, "run_times": {"this_property": ["r²SCAN single point with independent-particle optics (8 atoms, 480 k-points, 240-point k-mesh for the optics, 141 bands, k·p interpolation between the k-points): 2.3 min on 4 vCPUs (AMD EPYC)."]}}